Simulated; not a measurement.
{"formula": "Ba2CePaSb4", "space_group": "P2/m", "property": "band gap", "method": {"name": "HSE06, without phonons or spin–orbit coupling", "program": "dft", "known_error": "We have no test on such magnets, and in our tests on 44 magnetic insulators of 3d metals HSE06 missed the measured gap by 0.7 eV on average."}, "notes": ["Whether the gap is direct is judged in the zone of the magnetic cell, which is twice as large as the crystal's primitive cell and folds its bands.", "Spin–orbit coupling, which is left out, splits the 5f bands of protactinium, and may change this gap markedly.", "HSE06 with spin–orbit coupling isn't set up here for magnets.", "The remaining notes are on the crystal's structure and ground state.", "Few compounds of Pa have been made, so a missing competing phase is likelier than usual.", "r²SCAN leaves the 4f electron of trivalent Ce at the Fermi level, which can make an insulator a metal. A partly filled 4f shell has several states in r²SCAN, and a calculation can end in one that is up to 0.1 eV per atom above the lowest.", "The ground state's two gaps alone don't show whether spin–orbit coupling has inverted the bands.", "r²SCAN+rVV10 can choose the wrong magnetic order, or give one to a crystal that really has none."], "caution": "The crystal's structure or ground state is in some doubt; see the notes after the results.", "values": {"band_gap_eV": 0.34, "gap_type": "indirect", "least_direct_gap_eV": 0.4, "band_gap_with_spin_orbit_eV": null}, "structure": {"cell": {"a": 8.028, "b": 4.65, "c": 8.313, "beta": 108.75}, "sites": [["Ba", "1a", 0, 0, 0], ["Ba", "1e", 0.5, 0.5, 0], ["Ce", "1f", 0, 0.5, 0.5], ["Pa", "1g", 0.5, 0, 0.5], ["Sb", "2m", 0.2527, 0, 0.7141], ["Sb", "2n", 0.2756, 0.5, 0.2906]], "relaxed_in": "r²SCAN+rVV10", "starting_structure": "a calculated one from the Alexandria database"}, "ground_state": {"method": "r²SCAN+rVV10", "program": "dft", "energy_above_hull_meV_per_atom": 3, "band_gap_eV": 0.1, "band_gap_with_spin_orbit_eV": 0.1, "magnetic_order": "antiferromagnetic", "kind_of_order_is_decided_in_this_method": false}, "notes_on_the_results": {"notes": ["The moments change markedly in HSE06: one on Ce is 1.01 μB and has turned over, against 1.02 μB in r²SCAN+rVV10.", "The remaining notes are on the crystal's structure and ground state.", "The magnetic order is undecided, since the lowest states are too close to rank with confidence."]}, "run_times": {"this_property": ["HSE06 single point with band energies, 3 runs (16 atoms, 20 k-points, spin-polarised): from 16 min (bands at 6 k-points) to 24 min (bands at 5 k-points) on 32 vCPUs (Intel Xeon), summing to 64 min.", "PBEsol+U single point, 2 runs (16 atoms, 6 k-points, spin-polarised): 37 to 45 s each on 4 vCPUs (Intel Xeon).", "PBEsol+U search for the lowest filling of the orbitals (16 atoms, 6 k-points, spin-polarised, light settings): 5.7 min on 4 vCPUs (Intel Xeon).", "Together these used 34 vCPU-hours."]}}